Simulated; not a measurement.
{"formula": "CaZnOS", "space_group": "P6_3mc", "property": "point defect", "of": {"defect": "Eu on Ca's site"}, "method": {"name": "r²SCAN supercell at one k-point, searched from several starting structures in PBEsol, corrected for its size, and set against HSE06's band edges", "program": "VASP 6.6.1, with our DFT code for the band edges and the permittivity, and pydefect 0.10.1 for the correction", "known_error": "Levels of a 4f shell weren't checked against measurement, but in r²SCAN Eu's lay 1.1 and 2.9 eV nearer the valence band, in two crystals, than an empirical model of spectra puts them; formation energies were 0.5 eV off for Schottky and Frenkel pairs, nearly all in halides, and a like calculation of neutral oxygen vacancies was 0.8 eV off."}, "notes": ["Where Eu has a partly filled d or f shell, its levels are less sure, since r²SCAN misplaces such a shell. Spin–orbit coupling is left out, though it is strong in the f shell of Eu.", "Each charge's spin was set by Hund's rule. Only the nearest neighbours are listed, so longer bonds may be left out. HSE06 often makes so wide a gap too narrow, by a few tenths of an eV or, in the widest, by over 2 eV, so levels may lie further from one edge or both than is given, and one just inside the true gap may be missed. The edges' error also passes into the formation energies of charged states, and of those with a shallow or localised carrier.", "The remaining notes are on the crystal's structure and ground state.", "The gap in r²SCAN is typically 20 to 30% too narrow, by our tests."], "values": {"host_band_gap_eV": 4.04, "stable_charges": [1, 0], "transition_levels": [{"charges": "+1/0", "above_valence_band_eV": 1.93, "below_conduction_band_eV": 2.11}], "formation_energy_with_fermi_level_at_valence_band_top_eV": {"+1": -1.91, "0": 0.03}, "formation_energy_with_fermi_level_in_mid_gap_eV": 0.03, "growth_for_these_energies": {"favours_the_defect": "most", "chemical_potentials_from_elements_at_0_K_eV": {"Eu": -2.96, "Ca": -3.1}, "in_equilibrium_with": ["the phases into which the crystal would decompose, in its place", "solid CaO from the Materials Project", "solid ZnS from the Materials Project", "solid Eu₃O₄ from the Materials Project", "solid EuS from the Materials Project", "solid Eu₄Zn₅₁ from the Materials Project"]}, "unpaired_electrons": {"+1": 6, "0": 7}, "capture_of_a_carrier": {"charge_before": 1, "captures": "electron", "zero_phonon_line_eV": 2.11, "relaxation_energy_eV": 0.6, "mean_phonon_energy_meV": 54, "huang_rhys_factor": 11.0, "classical_barrier_to_nonradiative_capture_eV": 0.95, "emission_peak_if_radiative_eV": 1.51, "emission_width_at_300_K_eV": 0.48}}, "structure": {"cell": {"a": 3.75, "c": 11.333}, "sites": [["Ca", "2b", "1/3", "2/3", 0], ["Zn", "2a", 0, 0, 0.229], ["O", "2a", 0, 0, 0.0616], ["S", "2b", "1/3", "2/3", 0.3107]], "relaxed_in": "r²SCAN", "starting_structure": "a calculated one from the Materials Project"}, "ground_state": {"method": "r²SCAN", "program": "our DFT code", "energy_above_hull_meV_per_atom": 5, "magnetic_order": "none"}, "notes_on_the_results": {"notes": ["Charges from +3 to −1 were calculated, in a supercell of 56 atoms whose images lie 9.9 Å apart. There, at one mean-value k-point, away from Γ, VASP relaxed 16 defect structures with PBEsol, and then, with r²SCAN, the best at each charge that the defect held. A relaxation stops, often at its first step in the second functional, once it is predicted to gain under 4 meV more in the first or 8 meV in the second, and that gain is counted. One that runs out of steps may have up to 50 meV left. The size correction (after Kumagai and Oba) uses a static permittivity of 10.3.", "Aligned by the mean electrostatic potential, HSE06's valence-band top lies 0.49 eV below r²SCAN's, and its conduction-band bottom 0.15 eV above r²SCAN's, whose gap is 3.40 eV with the supercell's settings. Unless it is said below, a deep level stays put while those edges move, so its depth changes by that edge's shift.", "At a charge of +1, with six unpaired electrons and 97% of the atoms' spin on one Eu, it has 3 O at 2.23 Å and 3 S at 2.98 Å, where Ca had 3 O at 2.28 Å and 3 S at 3.05 Å. At a charge of 0, with seven unpaired electrons and 99% of the atoms' spin on one Eu, it has 3 O at 2.36 Å and 3 S at 3.11 Å, where Ca had 3 O at 2.28 Å and 3 S at 3.05 Å.", "These energies put the crystal 5 meV per atom above its competing phases of other formulas, which is within the functional's error, so it is taken as level with them, which narrows the chemical potentials' range or fixes them.", "At a charge of +1 the defect can capture an electron from the conduction-band bottom, which frees 2.11 eV. The atoms then move, by 2.1 amu^½ Å in mass-weighted distance, and give 0.60 eV to phonons, so the emission peaks at 1.51 eV. Of that relaxation, 0.22 eV is the correction for the cell's size, mostly for the ions' polarisation beyond it. The motion and its forces are only those within the cell. By the forces that set off that motion, the phonons' mean energy is 54 meV, and so the Huang–Rhys factor is 11. That makes the band 0.42 eV wide at half its height in the cold, and 0.48 eV at 300 K. The two states' parabolas cross 0.95 eV up, which is the classical barrier to capture without light. Any error in HSE06's gap passes into these energies. Stiff modes rule the phonons' mean energy, so the Huang–Rhys factor is a lower bound. This isn't the light of a transition within Eu's own d or f shells, which wasn't calculated. In our tests in GaN, this method's emission peaks were 0.15 to 0.9 eV too low.", "O₂ is taken as no richer than at 1000 K and 1 bar, and all else is at 0 K. With the Fermi level less than 1.91 eV above the valence-band top its energy is below zero, so it would form until it had pushed the Fermi level back."]}, "run_times": {"this_property": ["Our DFT code, r²SCAN single point (8 atoms, 72 k-points): 8 s on 4 vCPUs (Intel Xeon Platinum 8223CL).", "Our DFT code, HSE06 single point (8 atoms, 50 k-points): 16 s on 16 vCPUs (Intel Xeon).", "Our DFT code, r²SCAN single point with band energies (8 atoms, 192 k-points, bands at 4 k-points): 11 s on 4 vCPUs (Intel Xeon).", "Our DFT code, r²SCAN DFPT Γ-point phonons, permittivity and Born charges with their ground state (8 atoms, 72 k-points, further k-points of its own for the field's response): 42 s on 4 vCPUs (AMD EPYC).", "pydefect, finite-size charge corrections, 17 runs: 2 to 3 s each on 4 vCPUs, summing to 44 s.", "Its runs, timed or not, include those on the perfect crystal, and any on an element, but not those behind its hull of competing phases."]}}